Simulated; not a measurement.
{"formula": "MgCdS2", "space_group": "C2/m", "property": "orbital make-up of the electronic states", "method": {"name": "r²SCAN, with Löwdin's projections of the states", "program": "our DFT code", "known_error": "In our tests on 61 crystals, our DFT code and VASP agreed within 0.05 eV on a centre and 1 point on a share nine times in ten, but another choice of orbitals often changes a share by 10 to 60% of itself, and typically moves a centre by 0.1 eV, or by 0.3 for an early metal's d and 0.7 for a metal's p."}, "notes": ["Our DFT code projects the states on free atoms' orbitals, made orthogonal by Löwdin's method, and our own script averages over energy, so counts and shares are approximate.", "A shell's centre is the mean energy of the middle 80% of its filled states, over all its element's atoms, and its marks are the means around their 10% and 90% points. Its count includes its share of the bonds, so a formally empty shell has one too.", "In our tests against measurement (in arXiv:1505.05245 and arXiv:2007.11150), r²SCAN put the d states of Zn and Cd 1.6 to 3.2 eV too high.", "Energies are from the valence-band top, and states are counted down to −17 eV. A shell may have gaps between its marks, so its centre is a mean and needn't be a level. Weight in a distant band can pull a mark far out, and the centre too.", "The shares of the highest filled and the lowest empty state are means over any states that are degenerate with them. Those within 0.3 eV can differ, since a flatter band nearby can outweigh that state.", "The remaining notes are on the crystal's structure and ground state.", "The gap in r²SCAN is typically 20 to 30% too narrow, by our tests."], "caution": "Some of these results are doubtful; see the notes after them.", "values": {"filled_shells": {"Cd 4d": {"electrons_per_atom": 10.0, "centre_eV": -7.92, "lower_mark_eV": -8.1, "upper_mark_eV": -7.5}, "S 3p": {"electrons_per_atom": 5.4, "centre_eV": -2.32, "lower_mark_eV": -4.6, "upper_mark_eV": -0.7}}, "shares_within_0.3_eV_of_the_valence_band_top_percent": {"S 3p": 93, "Cd 4d": 5, "the rest": 2}, "shares_within_0.3_eV_of_the_conduction_band_bottom_percent": {"S 3p": 8, "the rest": 92}, "shares_of_the_highest_filled_state_percent": {"S 3p": 94, "Cd 4d": 5, "the rest": 1}, "shares_of_the_lowest_empty_state_percent": {"S 3p": 5, "the rest": 95}}, "structure": {"cell": {"a": 12.523, "b": 3.773, "c": 6.55, "beta": 100.03}, "sites": [["Mg", "4i", 0.1222, 0, 0.3748], ["Cd", "4i", 0.3718, 0, 0.1247], ["S", "2a", 0, 0, 0], ["S", "2d", 0, 0.5, 0.5], ["S", "4i", 0.254, 0, 0.7371]], "relaxed_in": "r²SCAN", "starting_structure": "a calculated one from the Alexandria database"}, "ground_state": {"method": "r²SCAN", "program": "our DFT code", "energy_above_hull_meV_per_atom": 61, "magnetic_order": "none"}, "notes_on_the_results": {"notes": ["The rest of the states lies in shells that aren't named, such as most elements' outer s, or in no orbital, as between the atoms. At the conduction-band bottom it is so large that the named shells are a poor description. Most metals' empty p shells aren't projected on, so their neighbours' counts and shares take in part of that weight.", "The remaining notes are on the crystal's structure and ground state.", "Another structure of this formula, one built by analogy in space group P-4m2, lies 43 meV per atom below the crystal."]}, "run_times": {"this_property": ["Our DFT code, r²SCAN single point with density of states (8 atoms, 196 k-points, 2,025-point k-mesh for the density of states): 15 s on 16 vCPUs (AMD EPYC)."]}}